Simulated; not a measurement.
{"formula": "V4MnIr5", "space_group": "P4/mmm", "property": "plasma frequency and Fermi velocity", "method": {"name": "r²SCAN", "program": "The DFT code and BoltzTraP2 26.3.1", "known_error": "In our tests on 28 metals, its plasma frequencies missed the measured ones by 13% in the median and were mostly too high, most of all in the magnets Fe and FeSn, at 1.7 and 2.6 times the measured."}, "notes": ["BoltzTraP2 interpolated the bands from 3281 irreducible k-points. The sums over the Fermi surface are at 300 K, without spin–orbit coupling. The plasma frequency is Drude's, unscreened. All electrons are taken to have one mean free path λ, which isn't calculated. Correlations that make electrons heavier are left out.", "These are the figures of the magnetic order that is given, and can change much with that order.", "The remaining notes are on the crystal's structure and ground state.", "r²SCAN can give a metal moments that are too large, or that the real one lacks, and can choose the wrong order."], "values": {"plasma_frequency_eV": 4.7, "rms_fermi_velocity_1e5_m_per_s": 3.97, "resistivity_times_mean_free_path_1e-16_ohm_m2": 9.53, "lowest_plasma_frequency_eV": 3.82, "highest_plasma_frequency_eV": 5.09, "resistivity_times_mean_free_path_along_best_axis_1e-16_ohm_m2": 8.16, "resistivity_times_mean_free_path_along_worst_axis_1e-16_ohm_m2": 14.4, "spin_polarisation_of_current_percent": 10}, "structure": {"cell": {"a": 2.775, "c": 17.938}, "sites": [["V", "2g", 0, 0, 0.1989], ["V", "2g", 0, 0, 0.3999], ["Mn", "1a", 0, 0, 0], ["Ir", "1d", 0.5, 0.5, 0.5], ["Ir", "2h", 0.5, 0.5, 0.1044], ["Ir", "2h", 0.5, 0.5, 0.3004]], "relaxed_in": "r²SCAN", "starting_structure": "a calculated one from the Alexandria database"}, "ground_state": {"method": "r²SCAN", "program": "dft", "energy_above_hull_meV_per_atom": 35, "magnetic_order": "ferrimagnetic"}, "notes_on_the_results": {"notes": ["The plasma frequency is 5.09 eV in the ab plane and 3.82 along c, with a root mean square of 4.70.", "The resistivity times λ is 8.16 × 10⁻¹⁶ Ω m² in the ab plane and 14.4 along c, with a harmonic mean of 9.53.", "The mean plasma frequency is 3.49 eV for the majority spin and 3.15 eV for the minority spin, which add in squares. In these sums the two spins have 0.39 and 0.35 states per eV and atom, with root-mean-square velocities of 4.07 and 3.86 × 10⁵ m/s. With one relaxation time, the current's spin polarisation is 10%, in favour of the majority spin."]}, "run_times": {"this_property": ["r²SCAN single point with band energies, 12 runs (20 atoms, 324 k-points, spin-polarised): from 3.0 min to 9.2 min (both of those: bands at 160 k-points) on 4 vCPUs (Intel Xeon), summing to 61 min.", "r²SCAN single point with band energies, 21 runs (20 atoms, 324 k-points, spin-polarised): from 47 s (bands at 245 k-points) to 3.6 min (bands at 252 k-points) on 16 vCPUs, summing to 40 min.", "BoltzTraP2, band interpolation and Boltzmann transport, 5 runs (20 atoms, 49 bands): from 9 s (44 irreducible k-points) to 28 s (1,224 irreducible k-points) on 4 vCPUs (AMD EPYC), summing to 79 s.", "BoltzTraP2, band interpolation and Boltzmann transport (20 atoms, 49 bands, 3,281 irreducible k-points): 92 s on 32 vCPUs (AMD EPYC).", "Together these used 16 vCPU-hours."]}}